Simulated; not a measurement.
{"formula": "RbZnMoF6", "space_group": "Imma", "property": "band gap", "method": {"name": "HSE06, without phonons or spin–orbit coupling", "program": "dft", "known_error": "In our one test on a magnet of a 4d or 5d metal HSE06's gap was about 2 eV wider than the measured one, and in 44 magnetic insulators of 3d metals it missed by 0.7 eV on average."}, "notes": ["The least direct gap is taken within one spin.", "Excitations within a partly filled d shell can absorb light far below this gap.", "An atomic sphere holds only a third to three quarters of a 4d or 5d ion's spin.", "Coordinates of k are in the reciprocal axes of the conventional cell.", "The remaining notes are on the crystal's structure and ground state.", "The gap in r²SCAN+U may be too narrow, but a U on Mo or W can also open a gap in a crystal that is really a metal.", "r²SCAN+U can choose the wrong magnetic order, or give one to a crystal that really has none."], "caution": "The crystal's structure or ground state is in some doubt; see the notes after the results.", "values": {"band_gap_eV": 3.75, "gap_type": "between opposite spins", "valence_top_at": "zone-boundary point k = (0, 0, 1)", "conduction_bottom_at": "Γ", "least_direct_gap_eV": 3.84, "least_direct_gap_at": "Γ", "sizes_of_the_largest_moments_within_atomic_spheres_μB": {"Mo": 1.74}}, "structure": {"cell": {"a": 7.384, "b": 7.574, "c": 10.726}, "sites": [["Rb", "4e", 0, 0.25, 0.573], ["Zn", "4c", 0.25, 0.25, 0.25], ["Mo", "4a", 0, 0, 0], ["F", "4e", 0, 0.25, 0.3054], ["F", "4e", 0, 0.25, 0.9193], ["F", "16j", 0.2113, 0.0577, 0.1176]], "relaxed_in": "r²SCAN+U (U = 2.7 eV on Mo)", "starting_structure": "a calculated one from the Alexandria database"}, "ground_state": {"method": "r²SCAN+U", "program": "dft", "energy_above_hull_meV_per_atom": 5, "band_gap_eV": 3.7, "magnetic_order": "ferromagnetic", "kind_of_order_is_decided_in_this_method": false}, "notes_on_the_results": {"notes": ["The valence top is in the majority spin, and the conduction bottom in the other.", "The remaining notes are on the crystal's structure and ground state.", "The magnetic order is undecided, since the lowest states are too close to rank with confidence.", "The gap depends on the order: in r²SCAN+U and on the same k-points, another state, with opposed spins and no net moment, has a gap that is 0.29 eV wider."]}, "run_times": {"this_property": ["HSE06 single point with band energies (18 atoms, 16 k-points, bands at 3 k-points, spin-polarised): 36 s on 16 vCPUs (Intel Xeon).", "PBEsol+U single point (18 atoms, 2×2×2 k-mesh, spin-polarised): 5 s on 4 vCPUs (AMD EPYC).", "HSE06 single point (18 atoms, 16 k-points, spin-polarised): 11 s on 16 vCPUs (AMD EPYC).", "Together these used 13 vCPU-minutes."]}}